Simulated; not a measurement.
{"formula": "K2PbUS4", "space_group": "P2/m", "property": "magnetic ground state among collinear orders", "method": {"name": "r²SCAN+rVV10", "program": "dft", "known_error": "On compounds of Ce, Yb and the actinides in our tests, it told rightly whether a magnet has a net moment or is an antiferromagnet in 29 of 41, and gave moments to 30 of 43 that have no magnetic order. Its competing phases and elements may have used any of our builds. Put on one zero, their energies agreed within 0.13 meV per atom in nine of ten, but about one magnetic run in fifty ended in another state."}, "notes": ["The moments are spins alone, and a site's is that within a sphere whose radius is about 0.4 of its atom's shortest bond.", "A label such as S1 counts that element's sites, in the structure's order.", "The values with spin–orbit coupling rest on a further run, with no atom moved and the spins started along c. All the others leave it out. A small change in an actinide's spin doesn't show that the coupling matters little.", "A partly filled 5f shell has several states in r²SCAN, and a calculation can end in one that is up to 0.1 eV per atom above the lowest, with another gap and another ranking of the magnetic orders.", "The moments on uranium are the spins alone, without the orbital moment, which opposes the spin and is usually as large or larger. The real moments on uranium, and their order, may be quite different, or they may vanish.", "r²SCAN puts the filled 5f levels of uranium too high and the empty ones too low, so the real gap may be much wider than r²SCAN's.", "With spin–orbit coupling a gap in r²SCAN+rVV10 is usually too narrow, so it needn't be nearer the real one than the gap without."], "caution": "Some of these results are doubtful; see the notes after them.", "structure": {"cell": {"a": 7.289, "b": 4.168, "c": 7.562, "beta": 108.07}, "sites": [["K", "1a", 0, 0, 0], ["K", "1e", 0.5, 0.5, 0], ["Pb", "1f", 0, 0.5, 0.5], ["U", "1g", 0.5, 0, 0.5], ["S", "2m", 0.2654, 0, 0.7104], ["S", "2n", 0.283, 0.5, 0.294]], "relaxed_in": "r²SCAN+rVV10", "starting_structure": "a calculated one from the Alexandria database"}, "values": {"magnetic_order": "antiferromagnetic", "kind_of_order_is_decided_in_this_method": false, "net_moment_μB_per_formula_unit": 0.0, "site_moments_μB": {"U": [1.92, -1.92], "S1": [0.05, -0.05], "S2": [0.04, -0.04]}, "with_spin_orbit": {"sizes_of_spin_moments_μB": {"U": 1.8}}, "without_it_on_the_same_k_points": {"sizes_of_spin_moments_μB": {"U": 1.92}}, "list_of_orders": [{"order": "the ground state's order (spins opposed in none of the U–U pairs at 4.17 Å, all at 7.29 Å and none at 7.56 Å)", "energy_meV_per_magnetic_atom": -0.6}, {"order": "spins opposed in none of the U–U pairs at 4.17 Å, all at 7.29 Å and half at 7.56 Å", "energy_meV_per_magnetic_atom": -0.5}, {"order": "spins opposed in none of the U–U pairs at 4.17 Å, all at 7.29 Å and all at 7.56 Å", "energy_meV_per_magnetic_atom": -0.5}, {"order": "spins opposed in none of the U–U pairs at 4.17 Å, half at 7.29 Å and none at 7.56 Å", "energy_meV_per_magnetic_atom": -0.3}, {"order": "parallel spins", "energy_meV_per_magnetic_atom": 0}, {"order": "spins opposed in all of the U–U pairs at 4.17 Å, all at 7.29 Å and all at 7.56 Å", "energy_meV_per_magnetic_atom": 12.0}]}, "ground_state": {"method": "r²SCAN+rVV10", "program": "dft", "energy_above_hull_meV_per_atom": 0}, "notes_on_the_results": {"notes": ["By their coarse meshes of k-points, the list's energies can be several meV off.", "The magnetic order is undecided, since the lowest states are too close to rank with confidence. One of them has a net moment of 2.0 μB per formula unit, and the values are for another. Spins are parallel out to 4.17 Å, and opposed in all of the U–U pairs at 7.29 Å and in none at 7.56 Å. The spins form alternating (100) layers, 6.9 Å apart.", "This is the lowest state found from 13 collinear starts. The list's distances and energies, per U, are from rougher runs with fewer k-points, on the structure relaxed from parallel spins. With the full k-points, and relaxed only where that promised a gain, this state lies 0.6 meV per U below parallel spins. Relaxing this order promised next to no gain, so its structure is the one to which the parallel start relaxed. In the rougher runs, an opposed order at −0.2 meV per U has a gap in r²SCAN+rVV10 that is 0.08 eV wider than parallel spins'. The list leaves out further states, from −0.2 up.", "A run with spin–orbit coupling can settle in several states, so it was started both afresh and from the saved density of a run without the coupling. The start from the density gives the values with the coupling, since it ended 18 meV per uranium atom below the fresh start, which had a gap of 0.66 eV. These starts can't rule out a still lower state. Each run that read the density was on the DFT code, and its time includes a repeat of the run that saved it."]}}